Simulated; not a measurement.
{"formula": "FeNiAu", "space_group": "Imm2", "property": "optical response and colour of a metal", "method": {"name": "r²SCAN", "program": "dft", "known_error": "In our tests on 21 metals, its reflectance near 633 nm missed the measured one by 4 percentage points in the median, but by 19 to 28 in copper, TiN and AuAl₂, and in an earlier test by 38 in VN."}, "notes": ["The spectrum is that of independent particles, without local fields or spin–orbit coupling. The free electrons' damping isn't calculated, but taken as 0.1 eV. The transitions between bands are smeared by 0.1 eV, and their lifetimes, which would smooth peaks and dips, are left out.", "A reflectance is a flat surface's at normal incidence, and the colour is that of its mirror reflection in daylight. They and ε are means over polarisations. The film is free-standing and has that mean ε, and the sunlight is AM1.5G. The sphere is far smaller than the wavelength, and a value for a range is a mean over photon energy.", "r²SCAN puts the filled d bands of Au too high, so any transitions from them begin too low, in a true metal by some tenths of an eV. These are the figures of the magnetic order that is given, and can change much with that order. The plasma energy and colour can be far off if the moments are false.", "The lowest plasmon is taken as the first energy at which ε₁ rises through zero with an ε₂ under 2, or under 5 if that zero is sharp.", "The remaining notes are on the crystal's structure and ground state.", "r²SCAN puts the magnetic metals Cr, Fe and Co too low in energy beside many of their compounds, so one that has been made can seem unstable, most of all where that element is among its competing phases.", "r²SCAN can give a metal moments that are too large, or that the real one lacks, and can choose the wrong order."], "structure": {"cell": {"a": 2.922, "b": 3.246, "c": 8.534}, "sites": [["Fe", "2a", 0, 0, 0], ["Ni", "2a", 0, 0, 0.3688], ["Au", "2a", 0, 0, 0.6849]], "relaxed_in": "r²SCAN", "starting_structure": "a calculated one from the Alexandria database"}, "values": {"unscreened_plasma_energy_of_free_electrons_eV": 6.35, "least_unscreened_plasma_energy_over_polarisations_eV": 6.09, "polarisation_of_plasmon_and_onset": "none, as they are those of the mean ε", "lowest_plasmon_eV": null, "interband_onset_eV": null, "reflectance_percent": {"450 nm": 58, "550 nm": 65, "633 nm": 65, "650 nm": 66}, "permittivity_at_633_nm": {"ε1": -9.8, "ε2": 26}, "interband_ε2": {"0.5 eV": 39, "0.75 eV": 27, "1 eV": 22, "1.25 eV": 23, "1.5 eV": 29, "2 eV": 24, "3 eV": 12, "5 eV": 6.9}, "plasmonic_quality_−ε1/ε2_at_633_nm": 0.38, "colour_CIELAB": {"L*": 85, "a*": -2, "b*": 6, "C*": 6}, "sunlight_absorbed_by_an_opaque_piece_percent": 34, "daylight_through_a_10_nm_film_percent": 20, "width_of_hyperbolic_range_eV": 0.0, "absorption_of_a_small_sphere_in_water_um2_per_um3": {"400 to 700 nm": 16, "700 to 1350 nm": 4.8}, "mean_interband_ε2_from_800_to_2500_nm": 26}, "ground_state": {"method": "r²SCAN", "program": "dft", "energy_above_hull_meV_per_atom": 84, "magnetic_order": "ferromagnetic"}, "notes_on_the_results": {"notes": ["The free electrons' plasma energy is 6.35 eV (6.5 along a, 6.1 along b and 6.5 along c). The mean ε₁ first rises through zero at 10.29 eV, but with an ε₂ of 2.4 that is too damped to count as a plasmon. With such a loss a zero counts only if its width is under a fifth of its energy, and this one's width is more than that energy. The mean ε has no plasmon up to 24 eV.", "Up to 8 eV, the mean ε₂ of the transitions between bands has local peaks of 40 at 0.5 eV and 32 at 1.7 eV. It is already over 1 at 0.3 eV, the lowest energy that is looked at, so no onset is given.", "At 633 nm, depending on the polarisation, it reflects 67% along a, 67% along b and 62% along c, a contrast of 5 points.", "The absorption of a small sphere of it in water has no strong, clear peak between 0.5 and 5 eV, but rises to 68 μm² per μm³ by 5 eV. The sphere's plasmon needs ε₁ near −3.5 and a small ε₂.", "From 6.19 eV to 6.89 eV, ε₁ is negative for one polarisation and positive for another, and that is the widest of several such stretches. But to count as hyperbolic it has to be larger in size than ε₂ in both, and no such range is 0.05 eV wide. Within that stretch it comes nearest at 6.60 eV, where ε is −0.66 + 5.1i along a, −0.88 + 5.0i along b and 0.57 + 4.7i along c."]}, "run_times": {"this_property": ["r²SCAN single point with independent-particle optics (3 atoms, 5,400 k-points, 2,700-point k-mesh for the optics, 54 bands, k·p interpolation between the k-points, spin-polarised): 81 s on 16 vCPUs (AMD EPYC)."]}}